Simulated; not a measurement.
{"series": "dissociative adsorption, as the face changes (reaction: PH₂C(CH₃)₃(g) → PHC(CH₃)₃* + H*; crystal: InP; cover of the other sites: none)", "what_changes": "the face", "about": "These values are gathered from the members' own records, and the series may have further members that aren't given here. A pair of members is compared in the methods that have both. The methods disagree on it if two put it in opposite orders, each by more than any stated margin, and it's otherwise too close to tell if one is within that margin. Signs are counted likewise. A percentage is null where the mean size is within the margin. Agreement between methods doesn't show that they're right.", "quantities": [{"quantity": "the barrier from the lowest earlier minimum on the surface to the saddle, in eV", "methods_and_checks": ["Plane-wave PAW DFT on slabs in the DFT code, with no zero-point terms. A learned potential proposed the structures, r²SCAN+rVV10 converged them, and any other method is a single point on those. This sort of step missed our check against measurements. Against 3 measured activation energies of hydrides' and HCl's sticking on Si(001) and Ge(001), with zero-point terms added and the lowest of our mechanisms for each, r²SCAN+rVV10 was off by 0.33 eV on average (98% of their mean size), and too low in each. On the same structures the error was 0.26 eV (77%) in HSE06-D3(BJ), 0.21 eV (62%) in rev-vdW-DF2, 0.19 eV (57%) in RPBE. An apparent activation energy of sticking is only a rough measure of the saddle's energy from the gas. RPBE has no dispersion term, so can put a state that dispersion binds, as it does a large adsorbed molecule, far too high. The methods' agreement is therefore also counted without it."], "members": [{"member": "(001)-2×4 with mixed dimers, at the two atoms of one dimer (bare In and bare P)", "r²SCAN+rVV10": 1.12, "HSE06-D3(BJ)": 1.22, "rev-vdW-DF2": 1.09, "RPBE": 0.82, "ωB97M-V": 1.43}, {"member": "(111)A-2×2, at two bonded surface atoms (bare In and bare P)", "r²SCAN+rVV10": 1.11, "HSE06-D3(BJ)": 1.16, "rev-vdW-DF2": 1.09, "RPBE": 1.08, "ωB97M-V": 1.44}], "agreement": {"margin": 0.03, "all methods but RPBE": {"on_each_member's_sign": {"agree": 2, "disagree": 0}, "on_each_pair's_order": {"agree": 0, "disagree": 0, "too_close_to_tell": 1}}, "all methods": {"on_each_member's_sign": {"agree": 2, "disagree": 0}, "on_each_pair's_order": {"agree": 0, "disagree": 1}}, "HSE06-D3(BJ) against r²SCAN+rVV10": {"on_each_member's_sign": {"agree": 2, "disagree": 0}, "on_each_pair's_order": {"agree": 0, "disagree": 0, "too_close_to_tell": 1}, "mean_difference": 0.075, "mean_absolute_difference_as_percent_of_the_mean_size": 6.7, "mean_absolute_difference_in_changes_between_members_as_percent_of_their_mean_size": null}, "rev-vdW-DF2 against r²SCAN+rVV10": {"on_each_member's_sign": {"agree": 2, "disagree": 0}, "on_each_pair's_order": {"agree": 0, "disagree": 0, "too_close_to_tell": 1}, "mean_difference": -0.025, "mean_absolute_difference_as_percent_of_the_mean_size": 2.2, "mean_absolute_difference_in_changes_between_members_as_percent_of_their_mean_size": null}, "ωB97M-V against r²SCAN+rVV10": {"on_each_member's_sign": {"agree": 2, "disagree": 0}, "on_each_pair's_order": {"agree": 0, "disagree": 0, "too_close_to_tell": 1}, "mean_difference": 0.32, "mean_absolute_difference_as_percent_of_the_mean_size": 28.7, "mean_absolute_difference_in_changes_between_members_as_percent_of_their_mean_size": null}, "RPBE against r²SCAN+rVV10": {"on_each_member's_sign": {"agree": 2, "disagree": 0}, "on_each_pair's_order": {"agree": 0, "disagree": 0, "too_close_to_tell": 1}, "mean_difference": -0.165, "mean_absolute_difference_as_percent_of_the_mean_size": 14.8, "mean_absolute_difference_in_changes_between_members_as_percent_of_their_mean_size": null}}}, {"quantity": "the largest rise on the whole way from the reactants to the products, any desorption included, in eV", "methods_and_checks": ["Plane-wave PAW DFT on slabs in the DFT code, with no zero-point terms. A learned potential proposed the structures, r²SCAN+rVV10 converged them, and any other method is a single point on those. This sort of step missed our check against measurements. Against 3 measured activation energies of hydrides' and HCl's sticking on Si(001) and Ge(001), with zero-point terms added and the lowest of our mechanisms for each, r²SCAN+rVV10 was off by 0.33 eV on average (98% of their mean size), and too low in each. On the same structures the error was 0.26 eV (77%) in HSE06-D3(BJ), 0.21 eV (62%) in rev-vdW-DF2, 0.19 eV (57%) in RPBE. An apparent activation energy of sticking is only a rough measure of the saddle's energy from the gas. RPBE has no dispersion term, so can put a state that dispersion binds, as it does a large adsorbed molecule, far too high. The methods' agreement is therefore also counted without it."], "members": [{"member": "(001)-2×4 with mixed dimers, at the two atoms of one dimer (bare In and bare P)", "r²SCAN+rVV10": 1.12, "HSE06-D3(BJ)": 1.22, "rev-vdW-DF2": 1.09, "RPBE": 0.82, "ωB97M-V": 1.43}, {"member": "(111)A-2×2, at two bonded surface atoms (bare In and bare P)", "r²SCAN+rVV10": 1.11, "HSE06-D3(BJ)": 1.16, "rev-vdW-DF2": 1.09, "RPBE": 1.08, "ωB97M-V": 1.44}], "agreement": {"margin": 0.03, "all methods but RPBE": {"on_each_member's_sign": {"agree": 2, "disagree": 0}, "on_each_pair's_order": {"agree": 0, "disagree": 0, "too_close_to_tell": 1}}, "all methods": {"on_each_member's_sign": {"agree": 2, "disagree": 0}, "on_each_pair's_order": {"agree": 0, "disagree": 1}}, "HSE06-D3(BJ) against r²SCAN+rVV10": {"on_each_member's_sign": {"agree": 2, "disagree": 0}, "on_each_pair's_order": {"agree": 0, "disagree": 0, "too_close_to_tell": 1}, "mean_difference": 0.075, "mean_absolute_difference_as_percent_of_the_mean_size": 6.7, "mean_absolute_difference_in_changes_between_members_as_percent_of_their_mean_size": null}, "rev-vdW-DF2 against r²SCAN+rVV10": {"on_each_member's_sign": {"agree": 2, "disagree": 0}, "on_each_pair's_order": {"agree": 0, "disagree": 0, "too_close_to_tell": 1}, "mean_difference": -0.025, "mean_absolute_difference_as_percent_of_the_mean_size": 2.2, "mean_absolute_difference_in_changes_between_members_as_percent_of_their_mean_size": null}, "ωB97M-V against r²SCAN+rVV10": {"on_each_member's_sign": {"agree": 2, "disagree": 0}, "on_each_pair's_order": {"agree": 0, "disagree": 0, "too_close_to_tell": 1}, "mean_difference": 0.32, "mean_absolute_difference_as_percent_of_the_mean_size": 28.7, "mean_absolute_difference_in_changes_between_members_as_percent_of_their_mean_size": null}, "RPBE against r²SCAN+rVV10": {"on_each_member's_sign": {"agree": 2, "disagree": 0}, "on_each_pair's_order": {"agree": 0, "disagree": 0, "too_close_to_tell": 1}, "mean_difference": -0.165, "mean_absolute_difference_as_percent_of_the_mean_size": 14.8, "mean_absolute_difference_in_changes_between_members_as_percent_of_their_mean_size": null}}}, {"quantity": "the saddle's energy from the gas, in eV", "methods_and_checks": ["Plane-wave PAW DFT on slabs in the DFT code, with no zero-point terms. A learned potential proposed the structures, r²SCAN+rVV10 converged them, and any other method is a single point on those. This sort of step missed our check against measurements. Against 3 measured activation energies of hydrides' and HCl's sticking on Si(001) and Ge(001), with zero-point terms added and the lowest of our mechanisms for each, r²SCAN+rVV10 was off by 0.33 eV on average (98% of their mean size), and too low in each. On the same structures the error was 0.26 eV (77%) in HSE06-D3(BJ), 0.21 eV (62%) in rev-vdW-DF2, 0.19 eV (57%) in RPBE. An apparent activation energy of sticking is only a rough measure of the saddle's energy from the gas. RPBE has no dispersion term, so can put a state that dispersion binds, as it does a large adsorbed molecule, far too high. The methods' agreement is therefore also counted without it."], "members": [{"member": "(001)-2×4 with mixed dimers, at the two atoms of one dimer (bare In and bare P)", "r²SCAN+rVV10": 0.09, "HSE06-D3(BJ)": 0.02, "rev-vdW-DF2": 0.23, "RPBE": 0.76, "ωB97M-V": 0.39}, {"member": "(111)A-2×2, at two bonded surface atoms (bare In and bare P)", "r²SCAN+rVV10": 0.27, "HSE06-D3(BJ)": 0.18, "rev-vdW-DF2": 0.38, "RPBE": 1.0, "ωB97M-V": 0.6}], "agreement": {"margin": 0.03, "all methods but RPBE": {"on_each_member's_sign": {"agree": 1, "disagree": 0, "too_close_to_tell": 1}, "on_each_pair's_order": {"agree": 1, "disagree": 0}}, "all methods": {"on_each_member's_sign": {"agree": 1, "disagree": 0, "too_close_to_tell": 1}, "on_each_pair's_order": {"agree": 1, "disagree": 0}}, "HSE06-D3(BJ) against r²SCAN+rVV10": {"on_each_member's_sign": {"agree": 1, "disagree": 0, "too_close_to_tell": 1}, "on_each_pair's_order": {"agree": 1, "disagree": 0}, "mean_difference": -0.08, "mean_absolute_difference_as_percent_of_the_mean_size": 44.4, "mean_absolute_difference_in_changes_between_members_as_percent_of_their_mean_size": 11.1}, "rev-vdW-DF2 against r²SCAN+rVV10": {"on_each_member's_sign": {"agree": 2, "disagree": 0}, "on_each_pair's_order": {"agree": 1, "disagree": 0}, "mean_difference": 0.125, "mean_absolute_difference_as_percent_of_the_mean_size": 69.4, "mean_absolute_difference_in_changes_between_members_as_percent_of_their_mean_size": 16.7}, "ωB97M-V against r²SCAN+rVV10": {"on_each_member's_sign": {"agree": 2, "disagree": 0}, "on_each_pair's_order": {"agree": 1, "disagree": 0}, "mean_difference": 0.315, "mean_absolute_difference_as_percent_of_the_mean_size": 175.0, "mean_absolute_difference_in_changes_between_members_as_percent_of_their_mean_size": 16.7}, "RPBE against r²SCAN+rVV10": {"on_each_member's_sign": {"agree": 2, "disagree": 0}, "on_each_pair's_order": {"agree": 1, "disagree": 0}, "mean_difference": 0.7, "mean_absolute_difference_as_percent_of_the_mean_size": 388.9, "mean_absolute_difference_in_changes_between_members_as_percent_of_their_mean_size": 33.3}}}, {"quantity": "the adsorption energy, in eV", "methods_and_checks": ["Plane-wave PAW DFT on slabs in the DFT code, with no zero-point terms. A learned potential proposed the structures, r²SCAN+rVV10 converged them, and any other method is a single point on those. This sort of step missed our check against measurements. Against 3 measured activation energies of hydrides' and HCl's sticking on Si(001) and Ge(001), with zero-point terms added and the lowest of our mechanisms for each, r²SCAN+rVV10 was off by 0.33 eV on average (98% of their mean size), and too low in each. On the same structures the error was 0.26 eV (77%) in HSE06-D3(BJ), 0.21 eV (62%) in rev-vdW-DF2, 0.19 eV (57%) in RPBE. An apparent activation energy of sticking is only a rough measure of the saddle's energy from the gas. RPBE has no dispersion term, so can put a state that dispersion binds, as it does a large adsorbed molecule, far too high. The methods' agreement is therefore also counted without it."], "members": [{"member": "(001)-2×4 with mixed dimers, at the two atoms of one dimer (bare In and bare P)", "r²SCAN+rVV10": -1.03, "HSE06-D3(BJ)": -1.2, "rev-vdW-DF2": -0.86, "RPBE": -0.06, "ωB97M-V": -1.04}, {"member": "(111)A-2×2, at two bonded surface atoms (bare In and bare P)", "r²SCAN+rVV10": -0.84, "HSE06-D3(BJ)": -0.98, "rev-vdW-DF2": -0.71, "RPBE": -0.08, "ωB97M-V": -0.84}], "agreement": {"margin": 0.03, "all methods but RPBE": {"on_each_member's_sign": {"agree": 2, "disagree": 0}, "on_each_pair's_order": {"agree": 1, "disagree": 0}}, "all methods": {"on_each_member's_sign": {"agree": 2, "disagree": 0}, "on_each_pair's_order": {"agree": 0, "disagree": 0, "too_close_to_tell": 1}}, "HSE06-D3(BJ) against r²SCAN+rVV10": {"on_each_member's_sign": {"agree": 2, "disagree": 0}, "on_each_pair's_order": {"agree": 1, "disagree": 0}, "mean_difference": -0.155, "mean_absolute_difference_as_percent_of_the_mean_size": 16.6, "mean_absolute_difference_in_changes_between_members_as_percent_of_their_mean_size": 15.8}, "rev-vdW-DF2 against r²SCAN+rVV10": {"on_each_member's_sign": {"agree": 2, "disagree": 0}, "on_each_pair's_order": {"agree": 1, "disagree": 0}, "mean_difference": 0.15, "mean_absolute_difference_as_percent_of_the_mean_size": 16.0, "mean_absolute_difference_in_changes_between_members_as_percent_of_their_mean_size": 21.1}, "ωB97M-V against r²SCAN+rVV10": {"on_each_member's_sign": {"agree": 2, "disagree": 0}, "on_each_pair's_order": {"agree": 1, "disagree": 0}, "mean_difference": -0.005, "mean_absolute_difference_as_percent_of_the_mean_size": 0.5, "mean_absolute_difference_in_changes_between_members_as_percent_of_their_mean_size": 5.3}, "RPBE against r²SCAN+rVV10": {"on_each_member's_sign": {"agree": 2, "disagree": 0}, "on_each_pair's_order": {"agree": 0, "disagree": 0, "too_close_to_tell": 1}, "mean_difference": 0.865, "mean_absolute_difference_as_percent_of_the_mean_size": 92.5, "mean_absolute_difference_in_changes_between_members_as_percent_of_their_mean_size": 110.5}}}, {"quantity": "the reaction energy, in eV", "methods_and_checks": ["Plane-wave PAW DFT on slabs in the DFT code, with no zero-point terms. A learned potential proposed the structures, r²SCAN+rVV10 converged them, and any other method is a single point on those. This sort of step missed our check against measurements. Against 3 measured activation energies of hydrides' and HCl's sticking on Si(001) and Ge(001), with zero-point terms added and the lowest of our mechanisms for each, r²SCAN+rVV10 was off by 0.33 eV on average (98% of their mean size), and too low in each. On the same structures the error was 0.26 eV (77%) in HSE06-D3(BJ), 0.21 eV (62%) in rev-vdW-DF2, 0.19 eV (57%) in RPBE. An apparent activation energy of sticking is only a rough measure of the saddle's energy from the gas. RPBE has no dispersion term, so can put a state that dispersion binds, as it does a large adsorbed molecule, far too high. The methods' agreement is therefore also counted without it."], "members": [{"member": "(001)-2×4 with mixed dimers, at the two atoms of one dimer (bare In and bare P)", "r²SCAN+rVV10": -0.87, "HSE06-D3(BJ)": -0.99, "rev-vdW-DF2": -0.73, "RPBE": -0.28, "ωB97M-V": -0.91}, {"member": "(111)A-2×2, at two bonded surface atoms (bare In and bare P)", "r²SCAN+rVV10": -0.71, "HSE06-D3(BJ)": -0.86, "rev-vdW-DF2": -0.55, "RPBE": 0.02, "ωB97M-V": -0.74}], "agreement": {"margin": 0.03, "all methods but RPBE": {"on_each_member's_sign": {"agree": 2, "disagree": 0}, "on_each_pair's_order": {"agree": 1, "disagree": 0}}, "all methods": {"on_each_member's_sign": {"agree": 1, "disagree": 0, "too_close_to_tell": 1}, "on_each_pair's_order": {"agree": 1, "disagree": 0}}, "HSE06-D3(BJ) against r²SCAN+rVV10": {"on_each_member's_sign": {"agree": 2, "disagree": 0}, "on_each_pair's_order": {"agree": 1, "disagree": 0}, "mean_difference": -0.135, "mean_absolute_difference_as_percent_of_the_mean_size": 17.1, "mean_absolute_difference_in_changes_between_members_as_percent_of_their_mean_size": 18.8}, "rev-vdW-DF2 against r²SCAN+rVV10": {"on_each_member's_sign": {"agree": 2, "disagree": 0}, "on_each_pair's_order": {"agree": 1, "disagree": 0}, "mean_difference": 0.15, "mean_absolute_difference_as_percent_of_the_mean_size": 19.0, "mean_absolute_difference_in_changes_between_members_as_percent_of_their_mean_size": 12.5}, "ωB97M-V against r²SCAN+rVV10": {"on_each_member's_sign": {"agree": 2, "disagree": 0}, "on_each_pair's_order": {"agree": 1, "disagree": 0}, "mean_difference": -0.035, "mean_absolute_difference_as_percent_of_the_mean_size": 4.4, "mean_absolute_difference_in_changes_between_members_as_percent_of_their_mean_size": 6.3}, "RPBE against r²SCAN+rVV10": {"on_each_member's_sign": {"agree": 1, "disagree": 0, "too_close_to_tell": 1}, "on_each_pair's_order": {"agree": 1, "disagree": 0}, "mean_difference": 0.66, "mean_absolute_difference_as_percent_of_the_mean_size": 83.5, "mean_absolute_difference_in_changes_between_members_as_percent_of_their_mean_size": 87.5}}}]}